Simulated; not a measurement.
{"formula": "SrIr", "space_group": "Cmcm", "property": "surface energy and work function", "of": {"face": "(1 1 0)", "termination": "Sr, with Ir at 1.37 Å beneath it as cut"}, "method": {"name": "r²SCAN on a slab", "program": "dft", "known_error": "In our r²SCAN tests, work functions were 0.2 eV too low on average and up to 0.7 (37 faces of 16 crystals), and five elements' mean surface energies within 21% of measurement; compounds' are untested."}, "notes": ["The surface stress is rough: in our test on one face of a metal, it went from 0.8 to 1.9 N/m with the mesh and the thickness.", "The cut breaks 23.4 Sr–Ir (3.06 to 3.48 Å) and 15.6 Sr–Sr (3.76 to 3.93 Å) bonds per nm², for the two new faces together.", "The slab is bare and stoichiometric. A learned potential (PET-OMat) chose its cut and starting positions, from which r²SCAN relaxed it. A reconstruction may have been missed, and no other thickness was tried.", "The values leave out spin–orbit coupling."], "caution": "The crystal's structure or ground state is in some doubt; see the notes after the results.", "structure": {"cell": {"a": 4.799, "b": 10.291, "c": 4.523}, "sites": [["Sr", "4c", 0, 0.1462, 0.25], ["Ir", "4c", 0, 0.4618, 0.25]], "relaxed_in": "r²SCAN", "starting_structure": "a calculated one, made by putting other elements into a structure from the Materials Project or the Crystallography Open Database and relaxing it with the learned potential PET-OMat", "slab": {"atoms": 16, "thickness_A": 17.4, "surface_cell": {"a": 4.52, "b": 5.68, "gamma": 90.0}}}, "values": {"surface_energy_J_per_m2": 0.88, "work_function_eV": 2.24, "tensile_surface_stress_averaged_over_directions_N_per_m": 1.6, "outer_atoms_move_out_from_slab_middle_A": {"Sr": -0.11}}, "ground_state": {"method": "r²SCAN", "program": "dft", "energy_above_hull_meV_per_atom": 27, "magnetic_order": "none"}, "notes_on_the_results": {"notes": ["The remaining notes are on the crystal's structure and ground state.", "The crystal lies 27 meV per atom above another structure of this formula, one built by analogy with a form of CaIr, in space group P6_3/mmc."]}, "run_times": {"this_property": ["The learned potential PET-OMat, first guess at the structure, which DFT may not use (4 atoms): 10 s on 4 vCPUs (AMD EPYC).", "The learned potential PET-OMat, screening and relaxations of candidate slabs, 3 runs (at most 112 atoms): from 21 s (1 face) to 61 s (13 faces) on 16 vCPUs, summing to 1.7 min.", "r²SCAN relaxation in a fixed cell (12 atoms, 64 k-points, cell with vacuum, 4 steps): 38 s on 4 vCPUs (Intel Xeon 6975P-C).", "r²SCAN relaxation in a fixed cell, 2 runs (cell with vacuum): 25 s (12 atoms, 64 k-points, 5 steps) and 46 s (16 atoms, 56 k-points, 4 steps) on 16 vCPUs (Intel Xeon).", "r²SCAN single point, 4 runs: from 25 s (4 atoms, 1,872 k-points) to 47 s (4 atoms, 1,800 k-points) on 4 vCPUs, summing to 2.2 min.", "r²SCAN single point, 2 runs (cell with vacuum): 22 s (12 atoms, 144 k-points) and 66 s (16 atoms, 120 k-points) on 16 vCPUs (Intel Xeon).", "Together these used 82 vCPU-minutes.", "These runs were for 3 cuts of its faces together."]}}